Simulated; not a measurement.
{"formula": "In2S3", "space_group": "I4_1/amd", "property": "thermal expansion", "method": {"name": "the quasi-harmonic approximation to first order (Grüneisen's relation), by finite displacements in r²SCAN", "program": "The DFT code for the forces and stresses, with our own scripts for the phonons and their sums", "known_error": "In our test of r²SCAN on 31 insulators without moments, mostly simple and all bonded in three dimensions, the mean coefficient near 300 K was typically 9% from the measured one, and nine in ten were within 20%, while the seven whose axes were compared, all uniaxial, were typically 1 × 10⁻⁶/K off along an axis and 4 at worst, which a crystal that expands more may exceed."}, "notes": ["The phonons are frozen waves at 3 special wavevectors, in supercells of up to 80 atoms, with the crystal pulled and pushed by up to 0.8%.", "The modes and the stiffness are kept as at 0 K, so above 300 K a real crystal's coefficient usually rises further than these do.", "The full quasi-harmonic approximation, which lets the crystal soften as it swells and here, as a simplification, takes each frequency as a straight line in the strain, tends to overshoot in insulators.", "The listed modes are at the volume of 0 K, and their Grüneisen parameters are for pressure from all sides. A single mode's is less sure than a group's, above all at a low frequency.", "Left out are defects, melting and other changes of phase, and any anharmonicity beyond the modes' shift with strain.", "A mean coefficient is over the directions, and at one temperature unless a range is named. The bulk moduli are Reuss's bound. Those at 0 and 300 K are the static lattice's at those temperatures' volumes, so they have only the softening that comes from swelling. The modes are grouped by frequency, and their Grüneisen parameters are weighted by heat capacity. Those, the thermal pressures and any compliances are at the volume of 0 K with zero-point motion, and the mean coefficient is the thermal pressure over three times the modulus there.", "Wavevectors q are in the reciprocal axes of the conventional cell.", "The remaining notes are on the crystal's structure and ground state.", "The gap in r²SCAN is typically 20 to 30% too narrow, by our tests."], "structure": {"origin_choice": 2, "cell": {"a": 7.678, "c": 32.653}, "sites": [["In", "8c", 0, 0, 0], ["In", "8e", 0, 0.25, 0.2045], ["In", "16h", 0, 0.018, 0.6679], ["S", "16h", 0, 0.0066, 0.7493], ["S", "16h", 0, 0.0118, 0.0778], ["S", "16h", 0, 0.0217, 0.4129]], "relaxed_in": "r²SCAN", "starting_structure": "a measured one from the Crystallography Open Database"}, "values": {"mean_linear_expansion_at_300_K_1e-6_per_K": 9.4, "expansion_by_axis_at_300_K_1e-6_per_K": {"a": 10.4, "b": 10.4, "c": 7.3}, "thermal_pressure_by_axis_at_300_K_MPa_per_K": {"a": 1.6, "b": 1.6, "c": 1.5}, "compliances_at_0_K_per_TPa": {"S11 + S12": 16.3, "S13": -10.5, "S33": 27.3}, "mean_linear_expansion_by_temperature_1e-6_per_K": {"100 K": 5.4, "200 K": 8.4, "300 K": 9.4, "400 K": 9.8, "500 K": 9.9, "700 K": 10.1, "1000 K": 10.2, "1300 K": 10.2}, "mean_linear_expansion_from_300_to_1000_K_1e-6_per_K": 10.0, "fully_quasi_harmonic_expansion_at_300_K_1e-6_per_K": 9.7, "mean_gruneisen_parameter_at_300_K": 1.01, "mean_frequency_by_third_of_the_modes_cm-1": {"lowest": 78, "middle": 195, "highest": 295}, "gruneisen_parameter_by_third_of_the_modes": {"lowest": 0.7, "middle": 1.3, "highest": 1.0}, "part_of_mean_expansion_by_third_of_the_modes_1e-6_per_K": {"lowest": 2.3, "middle": 4.1, "highest": 3.0}, "thermal_pressure_at_300_K_MPa_per_K": 1.6, "zero_point_swelling_percent_of_volume": 0.46, "volume_at_300_K_Å3_per_atom": 24.31, "density_at_300_K_g_per_cm3": 4.45, "static_bulk_modulus_GPa": 57, "bulk_modulus_at_0_K_GPa": 56, "bulk_modulus_at_300_K_GPa": 55, "heat_capacity_at_constant_pressure_at_300_K_J_per_K_mol_atoms": 23.2, "specific_heat_at_300_K_J_per_g_K": 0.356, "calculated_wavevectors": [{"at": "q = (0, 0, 1)", "percent_of_zone": 25.0, "modes_as_cm-1_and_gruneisen_parameter": [[25, 0.3], [25, 0.3], [27, 0.5], [27, 0.5], [40, 1.4], [40, 1.4], [46, 1.4], [46, 1.4], [48, 0.1], [48, 0.1], [49, 0.2], [49, 0.2], [51, 0.6], [51, 0.6], [63, 0.0], [63, 0.0], [67, 1.0], [67, 1.0], [76, 1.5], [76, 1.5], [76, 1.0], [76, 1.0], [81, 0.1], [81, 0.1], [82, 0.5], [82, 0.5], [87, 0.2], [87, 0.2], [95, 0.4], [95, 0.4], [96, 0.7], [96, 0.7], [109, 0.7], [109, 0.7], [111, 0.9], [111, 0.9], [117, 0.9], [117, 0.9], [131, 0.8], [131, 0.8], [142, 0.9], [142, 0.9], [159, 1.0], [159, 1.0], [164, 1.3], [164, 1.3], [167, 1.4], [167, 1.4], [171, 1.35], [171, 1.35], [176, 0.86], [176, 0.86], [177, 1.39], [177, 1.39], [181, 1.39], [181, 1.39], [181, 0.94], [181, 0.94], [190, 1.79], [190, 1.79], [194, 1.04], [194, 1.04], [204, 1.41], [204, 1.41], [209, 1.78], [209, 1.78], [213, 1.43], [213, 1.43], [214, 1.4], [214, 1.4], [218, 1.66], [218, 1.66], [219, 1.34], [219, 1.34], [233, 1.27], [233, 1.27], [247, 1.19], [247, 1.19], [247, 1.11], [247, 1.11], [256, 0.75], [256, 0.75], [257, 1.07], [257, 1.07], [257, 0.61], [257, 0.61], [259, 0.76], [259, 0.76], [261, 1.03], [261, 1.03], [264, 1.25], [264, 1.25], [269, 1.12], [269, 1.12], [273, 0.96], [273, 0.96], [290, 0.49], [290, 0.49], [296, 0.56], [296, 0.56], [296, 1.91], [296, 1.91], [299, 1.81], [299, 1.81], [302, 0.73], [302, 0.73], [304, 0.59], [304, 0.59], [315, 1.26], [315, 1.26], [319, 1.18], [319, 1.18], [323, 1.08], [323, 1.08], [351, 1.25], [351, 1.25], [355, 1.34], [355, 1.34], [361, 1.31], [361, 1.31]]}, {"at": "q = (1/2, 0, 1/2)", "percent_of_zone": 50.0, "modes_as_cm-1_and_gruneisen_parameter": [[30, 1.3], [34, 0.6], [35, 0.5], [38, 0.3], [46, 0.6], [46, -0.2], [47, 0.4], [48, 0.3], [51, 0.5], [51, 0.9], [53, 0.6], [55, 0.5], [58, 0.7], [58, 0.0], [60, 0.6], [69, 1.3], [70, 1.2], [71, 0.9], [71, 0.9], [73, 0.5], [73, 0.8], [82, 0.4], [82, 0.4], [86, 0.8], [87, 0.9], [87, 0.3], [89, 0.5], [92, 0.7], [96, 0.9], [102, 1.0], [103, 0.3], [103, 0.7], [114, 0.6], [114, 0.6], [115, 0.9], [120, 1.1], [124, 1.0], [127, 0.7], [128, 1.0], [135, 1.0], [142, 1.0], [143, 1.2], [144, 1.1], [144, 1.1], [148, 1.1], [159, 0.9], [165, 1.2], [166, 1.1], [173, 1.26], [176, 1.02], [177, 1.12], [178, 1.08], [182, 1.16], [185, 1.9], [185, 1.68], [186, 1.24], [188, 1.13], [188, 1.42], [198, 1.42], [199, 1.72], [199, 1.68], [201, 1.06], [204, 1.59], [205, 1.53], [206, 1.63], [208, 1.57], [209, 1.4], [210, 1.38], [211, 1.48], [213, 1.3], [215, 1.37], [218, 1.52], [219, 1.46], [220, 1.21], [233, 1.38], [235, 1.24], [237, 1.2], [243, 1.25], [243, 0.97], [250, 1.1], [250, 1.13], [253, 0.86], [254, 0.91], [255, 0.66], [257, 1.13], [257, 1.17], [259, 1.07], [259, 0.76], [260, 0.91], [261, 0.86], [267, 1.04], [267, 0.97], [269, 0.96], [274, 1.06], [275, 0.88], [278, 0.76], [287, 0.45], [287, 0.42], [291, 1.0], [296, 1.91], [297, 0.72], [297, 0.86], [298, 1.89], [299, 0.42], [300, 1.22], [302, 1.06], [304, 0.94], [307, 0.68], [316, 1.34], [316, 1.28], [317, 1.22], [317, 1.22], [336, 1.16], [341, 1.17], [343, 1.32], [350, 1.2], [351, 1.24], [352, 1.15], [360, 1.5], [361, 1.49]]}, {"at": "q = (1/2, 1/2, 0)", "percent_of_zone": 25.0, "modes_as_cm-1_and_gruneisen_parameter": [[43, 0.2], [43, 0.2], [45, 1.4], [45, 1.4], [51, 0.7], [51, 0.7], [57, 1.1], [57, 1.1], [59, 0.3], [59, 0.3], [61, 0.9], [61, 0.9], [62, 0.1], [62, 0.1], [64, 0.7], [64, 0.7], [71, 1.0], [71, 1.0], [71, 1.1], [71, 1.1], [85, 0.6], [85, 0.6], [89, 0.8], [89, 0.8], [94, 0.6], [94, 0.6], [95, 0.7], [95, 0.7], [105, 1.2], [105, 1.2], [109, 1.0], [109, 1.0], [115, 0.9], [115, 0.9], [118, 0.7], [118, 0.7], [118, 0.6], [118, 0.6], [125, 1.1], [125, 1.1], [138, 1.1], [138, 1.1], [146, 1.1], [146, 1.1], [147, 1.1], [147, 1.1], [148, 1.1], [148, 1.1], [175, 1.07], [175, 1.07], [180, 1.16], [180, 1.16], [186, 1.25], [186, 1.25], [196, 1.55], [196, 1.55], [198, 1.51], [198, 1.51], [199, 1.27], [199, 1.27], [203, 1.58], [203, 1.58], [203, 1.51], [203, 1.51], [204, 1.41], [204, 1.41], [212, 1.46], [212, 1.46], [215, 1.5], [215, 1.5], [227, 1.39], [227, 1.39], [229, 1.32], [229, 1.32], [236, 1.4], [236, 1.4], [239, 1.39], [239, 1.39], [241, 1.36], [241, 1.36], [252, 0.97], [252, 0.97], [254, 1.03], [254, 1.03], [259, 0.65], [259, 0.65], [259, 0.66], [259, 0.66], [265, 0.92], [265, 0.92], [268, 0.93], [268, 0.93], [277, 0.9], [277, 0.9], [278, 0.78], [278, 0.78], [290, 0.26], [290, 0.26], [293, 2.12], [293, 2.12], [293, 0.38], [293, 0.38], [298, 0.82], [298, 0.82], [298, 0.81], [298, 0.81], [301, 1.42], [301, 1.42], [301, 1.43], [301, 1.43], [336, 1.28], [336, 1.28], [336, 1.28], [336, 1.28], [345, 1.14], [345, 1.14], [345, 1.14], [345, 1.14], [363, 1.53], [363, 1.53]]}]}, "measured": ["The measured bulk modulus is 57 ± 4 GPa, at 300 K, by x-ray diffraction under pressure, on a powder (Gallego-Parra et al., Physical Chemistry Chemical Physics, 2021).", "The measured heat capacity is 22.92 J/(K·mol of atoms), at 298.15 K, by relaxation and Tian–Calvet calorimetry (Růžička et al., Materials, 2024).", "The measured linear thermal expansion is 11.7 × 10⁻⁶/K, in the basal plane, a mean, from 309 to 704 K, by x-ray diffraction, on a powder (Pistor et al., Acta Crystallographica Section B: Structural Science, Crystal Engineering and Materials, 2016). Expansion usually quickens as a crystal warms, so a value that takes in higher temperatures tends to lie above the one at 300 K.", "Measured: bulk modulus 63 GPa (powder, high-pressure X-ray diffraction).", "Measured: density 4.61 g/cm³ (β).", "Measured: density 4.63 g/cm³.", "Measured: heat capacity 118 J/(mol K) (298.15 K).", "Measured: linear thermal expansion coefficient 11.7 10⁻⁶/K (tetragonal beta, ordered-vacancy defect spinel, in the basal plane, 309 to 704 K, temperature-dependent synchrotron powder XRD).", "Measured: linear thermal expansion coefficient 6.7 10⁻⁶/K (tetragonal beta, ordered-vacancy defect spinel, along c, 309 to 704 K, temperature-dependent synchrotron powder XRD).", "Measured: volume 23.49 Å³/atom (293 K, diffraction)."], "ground_state": {"method": "r²SCAN", "program": "dft", "energy_above_hull_meV_per_atom": 0, "magnetic_order": "none"}, "notes_on_the_results": {"notes": ["As a check, a set that samples the zone more coarsely (one special wavevector, in a supercell of 80 atoms) gives a mean coefficient of 9.3 × 10⁻⁶/K and a mean Grüneisen parameter of 1.00, both at 300 K. Along an axis the two sets' coefficients differ by up to 0.1 × 10⁻⁶/K. Both sets were chosen by the learned potentials PET-OMAD and PET-MAD, which give 14.3 and 9.2 × 10⁻⁶/K for the mean coefficient at 300 K, on structures that the potentials relaxed and DFT didn't.", "In the coarser set of wavevectors, the Grüneisen parameters of the groups of modes differ by up to 0.02, and their mean frequencies by up to 1%.", "Modes with a negative Grüneisen parameter cancel under 1% of what the rest adds to the mean coefficient. In the coarser set that share is 0%.", "In DFT the crystal has no imaginary mode at the wavevectors that were calculated for these numbers, near the volume that zero-point motion gives it. It is stable throughout the zone in the learned potentials PET-OMAD, PET-MAD and PET-OMat, on structures that the potentials relaxed and DFT didn't.", "A separate calculation of its harmonic spectrum, by frozen waves, found no imaginary mode at its own wavevectors."]}, "run_times": {"this_property": ["The learned potential PET-OMAD, relaxation, and quasi-harmonic phonons in supercells (40-atom unit cell): 3.4 min on 16 vCPUs (AMD EPYC).", "The learned potential PET-MAD, relaxation, and quasi-harmonic phonons in supercells (40-atom unit cell): 7.2 min on 16 vCPUs (AMD EPYC).", "The learned potential PET-OMat, relaxation, and quasi-harmonic phonons in supercells (40-atom unit cell): 4.8 min on 16 vCPUs (Intel Xeon).", "r²SCAN single point, 28 runs (40 atoms, 25 k-points): 20 to 35 s each on 4 vCPUs (AMD EPYC), summing to 12 min.", "r²SCAN single point, 248 runs (80 atoms): from 31 s (12 k-points, 530 eV cutoff) to 1.8 min (16 k-points, 528 eV cutoff) on 16 vCPUs, summing to 4.6 h.", "Together these used 79 vCPU-hours."]}}